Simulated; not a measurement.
{"title": "Selective deposition: a molecule's loss from a full layer of CF₃COOH [trifluoroacetic acid] on amorphous Si₃N₄ with 4.3 NH₂ and 4.3 NH per nm², by heat", "notation": "A star marks what is bound to the surface. Where an atom or a bond is called the face's, it may be the layer's.", "scope": "Only a few sorts of loss were searched, and “the by-product” is whatever leaves the layer. The molecule's going back as it came isn't among them. A step that takes a proton of the face's was tried only for a molecule with one nearby. No other isomer of what leaves was searched.", "series": [{"series": "Selective deposition: a molecule's loss from a layer of CF₃COOH [trifluoroacetic acid] on each surface, by heat", "what_changes": "the surface"}, {"series": "Selective deposition: a molecule's loss from a layer of each inhibitor on amorphous Si₃N₄ with 4.3 NH₂ and 4.3 NH per nm², by heat", "what_changes": "the inhibitor"}], "method": {"slab": "The slab was cut from a glass that learned NEP potentials quenched from the melt, and that r²SCAN+rVV10 relaxed to zero stress. Its lower part is held, and the cut bonds there are capped with H. The learned PET-MAD-S 1.6 annealed both the glass and the slab's top, and r²SCAN+rVV10 then chose among several forms. It carries a layer of C₂O₂F₃ from CF₃COOH, held by O–Si bonds, in place of some of the face's NH₂ (CF₃COOH + NH₂* → C₂O₂F₃* + NH₃), with 4 in the cell, or 3.4 per nm². Learned potentials proposed that packing, and it's full by our own criterion. For each sort of loss up to three molecules were tried, from the half that the potential finds better held (or the nearest pairs, for a disulfide), and the easiest is given. A weaker one may go sooner, and the last ones later. For this record DFT relaxed all but the 39 held atoms of the slab's 121 (Si₃₁C₈H₂₀N₄₂O₈F₁₂), in a periodic cell of 10.73 by 10.87 Å at 87° (1.16 nm²) that is 27.5 Å high.", "dft": "Plane-wave PAW DFT, with a cutoff of 570 eV (around which the plane waves fade out), the Γ point alone, Gaussian smearing of 0.01 eV and a dipole correction. Each gas is one molecule in a box, at the same cutoff. Structures were converged on r²SCAN+rVV10's own forces, to 0.03 eV/Å unless a doubt says otherwise, by our optimiser, in which a learned potential only chooses the next point. Each energy is then a single point with a search for lower electronic states, magnetic ones included. The values in HSE06-D3(BJ), optB88-vdW, rev-vdW-DF2 and ωB97M-V are such single points on r²SCAN+rVV10's structures, and not those methods' own minima or saddles.", "search_for_reactions": "The sorts of reaction were chosen by rule, from the molecule's groups and the face's sites. Each was searched with the potential PET-MAD (PET-MAD-S 1.6, learned from r²SCAN without spin), with D3(BJ) added, from many conformers at a few sites of each kind, by climbing from half-made bonds and by driving them. DFT followed the likeliest paths of the likeliest sorts, going by their tops and by how firmly their products are held. A product is its own path's, and a lower one may lie at another site. A saddle has a negative curvature in DFT, and was followed down on both sides. No barrier was searched for between the layer and a path's own start. A lower path, or another reaction altogether, may exist.", "warnings": "The optimiser's points go through the program's interface for dynamics, which can warn of a trajectory's energy whenever the search jumps to an unrelated structure. A real change of electronic state at a given structure shows against its single point, and is then listed as a doubt.", "states": "All of these are r²SCAN+rVV10's, unless a key names another method. An atom's number is its place in the cell, and a bonded neighbour is any atom within about 1.3 times the sum of the covalent radii, which at a saddle can be a mere contact. Energies count from the surface before the step, with any arriving gas far away. An imaginary wavenumber is from DFT's curvature along a direction that the optimiser's model gave, so its size is a lower limit. A slab's gap and edges are those of the whole thin slab at its k-points, surface states and underside included, so they aren't the material's own. Where a molecule has no bound empty level, its LUMO is a state of its box. The dipole is the whole cell's, and is positive where its positive end is on top. Lists of vibrations hold the other atoms still, and so can give a smaller imaginary one. Positions are those of the molecule and the atoms that hold it, with the vacuum along +z."}, "known_errors": ["This method's transition states missed our check against measurements: r²SCAN+rVV10 put 18 of 19, mostly of small molecules on silicon and metals, lower against the gas than experiments do, and was off by 0.38 eV on average (76% of their mean size, or 3.7 decades in a rate at 250 °C), and rev-vdW-DF2 by 0.30 eV (59%). A second check judged r²SCAN+rVV10's mean errors by pass marks that we fixed beforehand. Its measurements are mostly of small molecules, and its desorptions mostly of weakly bound ones, near 200 K. The 55 free-energy barriers to desorption from metals were 22% off, mostly too high, which passes, but is no better than guessing one value for all (rev-vdW-DF2 was 30% off, mostly too low, and misses). Without Au and Ag r²SCAN+rVV10's error is 32%, which would miss. The 31 on bare oxides and graphite were 18% off, which passes (rev-vdW-DF2 was 29% off, and misses). The 20 prefactors of desorption were 1.5 decades off, mostly too high, which only just passes, but is no better than guessing one value for all. The 16 free-energy barriers to a first reaction on metals were 26% off, mostly too low, which misses (rev-vdW-DF2 was 26% off, mostly too low, and misses). The 14 free-energy barriers to a layer's decomposition on metals were 51% off, mostly too high, which misses, and is no better than guessing one value for all (rev-vdW-DF2 was 50% off, and misses). The worst was four times too high, in a perfect layer that left its fragments no free site, and 3 more layers gave no value. The 10 chances that a precursor reacts at a collision were 4.2 decades off, too high in 8, which misses, and is no better than guessing one value for all (rev-vdW-DF2 was 4.0 decades off, too high in 8, and misses). About half of those references are our estimates from the dose that saturates a face, whereas the calculation is for its best site. The 12 chances that H₂ or CH₄ reacts at a collision with a metal were 1.6 decades off, too high in 12, which passes (rev-vdW-DF2 was 1.0 decades off, too high in 10, and passes). The 43 full layers' densities were 27% off, which misses. On metals the outcome was right for 42 of 43 molecules that react on heating, and 18 of 27 that leave whole, which misses. Another 5 of its slowest cases hadn't ended. No rate was checked for a precursor of Mo, Ru or Hf, on a native oxide, or for any precursor on a layer.", "Outside the rates, energies are electronic ones, extrapolated to no smearing, with no zero-point, thermal or entropy terms and no spin–orbit coupling. They hold for this slab and coverage, and the slab's size wasn't varied for this case.", "The layer is one small, perfect patch, and its neighbours' rearranging adds noise to every energy. A molecule beside a gap, a step or an earlier loss may go much sooner. One that has made further bonds to the face or to its neighbours, which this layer leaves out, may go much later.", "These are calculated steps on ideal slabs, and no forecast of whether or where a film grows, even where the methods agree. A rule that we built on such steps called 22 of 50 published cases of selective deposition rightly (44%), where always saying “no selectivity” gets 25.", "The Si₃N₄ slab isn't in its lowest form. The values here count from the slab as it was prepared, unless they say otherwise."], "doubts": ["This is one patch of 1.2 nm² of one glass, whose sites differ from each other and from other patches'. Its top has tetrahedra that share an edge, which may be unusually reactive.", "Some of these results are doubtful; see the notes after them."], "reactions": [{"sort": "loss of its tail with a proton of the face's", "equation": "C₂F₃O₂* + H* → CHF₃ + CO₂*", "reacting_bonds": {"where_the_path's_search_began": "with the proton of an NH₂ bonded to one Si, for the first molecule that was tried", "bonds_to_form": ["H93–C118"], "bonds_to_break": ["C116–C118", "N91–H93"], "pairs_that_the_search_drew_together": ["C116–N91"]}, "outcome": "One saddle was found on the path.", "values": [{"quantity": "energy of the highest saddle, from the surface before it", "eV": {"r²SCAN+rVV10": 2.97, "HSE06-D3(BJ)": 3.11, "optB88-vdW": 2.75, "rev-vdW-DF2": 2.76, "ωB97M-V": 3.15}, "agreement": "The slab's 5 methods with dispersion agree on the sign, and span 0.40 eV, or 13% of r²SCAN+rVV10's value."}, {"quantity": "reaction energy with all the products on the surface, from the surface before it", "eV": {"r²SCAN+rVV10": -0.32, "HSE06-D3(BJ)": -0.37, "optB88-vdW": -0.38, "rev-vdW-DF2": -0.36, "ωB97M-V": -0.3}, "agreement": "The slab's 5 methods with dispersion agree on the sign, and span 0.08 eV, or 25% of r²SCAN+rVV10's value."}, {"quantity": "reaction energy with the by-product in the gas, from the surface before it", "eV": {"r²SCAN+rVV10": 0.17, "HSE06-D3(BJ)": 0.01, "optB88-vdW": 0.15, "rev-vdW-DF2": 0.04, "ωB97M-V": 0.18}, "agreement": "The slab's 5 methods with dispersion agree on the sign, and span 0.17 eV, or 100% of r²SCAN+rVV10's value."}, {"quantity": "desorption energy of the by-product, which includes the surface's relaxation afterwards, with no barrier searched for", "eV": {"r²SCAN+rVV10": 0.49, "HSE06-D3(BJ)": 0.37, "optB88-vdW": 0.54, "rev-vdW-DF2": 0.4, "ωB97M-V": 0.48}, "agreement": "The slab's 5 methods with dispersion agree on the sign, and span 0.17 eV, or 35% of r²SCAN+rVV10's value."}], "states": [{"state": "the path's start", "is": "a minimum", "energy_eV": 0.13, "lengths_Å": {"H93–C118": 3.11, "C116–C118": 1.54, "N91–H93": 1.01, "C116–N91": 3.96}}, {"state": "the saddle", "is": "a saddle", "energy_eV": 2.97, "lengths_Å": {"H93–C118": 1.96, "C116–C118": 2.39, "N91–H93": 1.05, "C116–N91": 1.59}, "angles_deg": {"C116–C118–H93": 51, "N91–H93–C118": 132}, "imaginary_wavenumber_per_cm": 467, "bonded_neighbours_Å": {"N91": "H92 1.02, H93 1.05, C116 1.59, Si61 1.82", "H93": "N91 1.05", "C116": "O117 1.19, O115 1.33, N91 1.59", "C118": "F121 1.35, F119 1.37, F120 1.45"}, "bader_charges_e": {"N91": -1.39, "H93": 0.48, "C116": 2.02, "C118": 1.4}, "gap_eV": {"r²SCAN+rVV10": 2.56, "HSE06-D3(BJ)": 3.47}, "dipole_e_Å": -1.51}, {"state": "the path's end", "is": "a minimum", "energy_eV": -0.32, "lengths_Å": {"H93–C118": 1.09, "C116–C118": 3.76, "N91–H93": 3.82, "C116–N91": 1.38}, "bonded_neighbours_Å": {"N91": "H92 1.01, C116 1.38, Si61 1.74", "H93": "C118 1.09", "C116": "O117 1.21, O115 1.37, N91 1.38", "C118": "H93 1.09, F119 1.33, F121 1.34, F120 1.37"}, "bader_charges_e": {"N91": -1.56, "H93": 0.16, "C116": 2.11, "C118": 1.86}, "gap_eV": {"r²SCAN+rVV10": 3.78, "HSE06-D3(BJ)": 4.83}, "dipole_e_Å": -1.15}, {"state": "the surface after the step", "is": "a minimum", "lengths_Å": {"C116–N91": 1.39}, "bonded_neighbours_Å": {"N91": "H92 1.01, C116 1.39, Si61 1.74", "C116": "O117 1.20, O115 1.37, N91 1.39"}, "bader_charges_e": {"N91": -1.57, "C116": 2.1}, "gap_eV": {"r²SCAN+rVV10": 3.76, "HSE06-D3(BJ)": 4.85}, "band_edges_from_the_vacuum_eV": {"r²SCAN+rVV10": {"highest_filled": -7.08, "lowest_empty": -3.31}, "HSE06-D3(BJ)": {"highest_filled": -7.75, "lowest_empty": -2.91}}, "dipole_e_Å": -1.15}, {"state": "the leaving gas", "is": "a molecule of CHF₃", "lengths_Å": {"H93–C118": 1.09}, "bonded_neighbours_Å": {"H93": "C118 1.09", "C118": "H93 1.09, F120 1.34, F119 1.34, F121 1.34"}, "bader_charges_e": {"H93": 0.09, "C118": 1.93}, "homo_lumo_gap_eV": {"r²SCAN+rVV10": 9.87, "HSE06-D3(BJ)": 10.67}}], "vibrations_at_its_top": {"method": "r²SCAN+rVV10, harmonic, with imaginary wavenumbers written as negative", "moving_atoms": "C2H2F3", "zero_point_energy_less_the_reactants_eV": -0.14, "wavenumbers_per_cm": [3298, 2778, 1505, 1258, 1126, 1114, 1009, 927, 817, 760, 648, 590, 474, 469, 263, 176, 140, 100, 69, 42, -427]}, "positions_Å": {"the saddle": "Si61 9.45 2.72 12.22; N91 9.17 2.71 14.01; H92 8.59 3.44 14.42; H93 8.75 1.78 14.29; O115 11.42 1.92 14.64; C116 10.31 2.50 15.10; O117 10.24 3.18 16.07; C118 9.10 0.56 15.79; F119 8.21 1.08 16.70; F120 8.36 -0.59 15.29; F121 10.07 -0.03 16.52", "the surface after the step": "Si61 9.45 2.72 12.27; N91 9.24 2.86 13.98; H92 8.42 3.28 14.39; O115 11.30 1.92 14.61; C116 10.07 2.38 14.99; O117 9.76 2.40 16.15"}}, {"sort": "leaving with a proton of the face's", "equation": "C₂F₃O₂* + H* → CF₃COOH", "reacting_bonds": {"where_the_path's_search_began": "with the proton of an NH₂ bonded to one Si, for the first molecule that was tried", "bonds_to_form": ["H93–O117", "N91–Si71"], "bonds_to_break": ["N91–H93", "O115–Si71"]}, "outcome": "No saddle was found. The atoms were dragged into the product's bonding, and fell out of it when they were let go. So as far as it was followed, the step needs only the rise to the products apart. The rest of the way to the gas wasn't calculated.", "values": [{"quantity": "reaction energy with the by-product in the gas, from the surface before it", "eV": {"r²SCAN+rVV10": 3.91, "HSE06-D3(BJ)": 3.76, "optB88-vdW": 3.72, "rev-vdW-DF2": 3.49, "ωB97M-V": 3.96}, "agreement": "The slab's 5 methods with dispersion agree on the sign, and span 0.47 eV, or 12% of r²SCAN+rVV10's value."}], "states": [{"state": "the surface after the step", "is": "a minimum", "lengths_Å": {"N91–Si71": 1.8}, "bonded_neighbours_Å": {"Si71": "N58 1.75, N66 1.76, N91 1.80, N70 1.82, Si61 2.56", "N91": "H92 1.01, Si71 1.80, Si61 1.82"}, "bader_charges_e": {"Si71": 3.13, "N91": -1.88}, "gap_eV": {"r²SCAN+rVV10": 3.15, "HSE06-D3(BJ)": 4.09}, "band_edges_from_the_vacuum_eV": {"r²SCAN+rVV10": {"highest_filled": -6.37, "lowest_empty": -3.22}, "HSE06-D3(BJ)": {"highest_filled": -7.02, "lowest_empty": -2.93}}, "dipole_e_Å": -0.67}]}], "rates": {"about": "Rates are by transition-state theory, from each named method's energies on r²SCAN+rVV10's structures, with a value for each temperature. The spread is the range of the methods' logarithms. rev-vdW-DF2 and optB88-vdW are close kin, so their agreement shows little. Gases are ideal, with their translation, rigid rotation, symmetry number and spin. Calculated vibrations are r²SCAN+rVV10's harmonic ones, of the whole molecule and of the surface's light atoms that it engages. A small imaginary one counts as real, and any under 50 cm⁻¹ is raised to that. Estimated vibrations come from a rule of ours, which turns a gas's rigid motions into soft vibrations and is fitted to calculated ones, so their prefactors are only typical ones. On 919 calculated states, most of them outside that fit, it misses the free energy's thermal part by 12% on average (about 13-fold in a rate at 280 °C), and by far more with bulky ligands, so it's shifted to match a like calculated state where there is one. Every site is taken to cover 0.2 nm², to match the calculated one, to ignore its neighbours and to trap each molecule that strikes it while it's empty. Desorption follows from that by detailed balance. “At once” marks a constant over kT/h, about 10¹³ s⁻¹, where this theory fails and no spread is given. A reaction's rate is how fast an unreacted site is converted for good, if that were its only reaction. A layer's group that leaves as a molecule counts as lost only once it's in the gas. Tunnelling, other conformers and a weakly bound molecule's free gliding are left out, so the spread isn't the whole error. These are single steps on an ideal face, and not rates of growth.", "celsius": [150, 250, 350, 450], "reactions": [{"equation": "C₂F₃O₂* + H* → CHF₃ + CO₂*", "vibrations": "calculated", "over_its_transition_state": {"log10_prefactor_per_second_at_250_C": 13.7, "arrhenius_activation_energy_eV_at_250_C": {"r²SCAN+rVV10": 2.88, "rev-vdW-DF2": 2.67, "optB88-vdW": 2.66, "HSE06-D3(BJ)": 3.01, "ωB97M-V": 3.06}, "log10_rate_constant_per_second": {"r²SCAN+rVV10": [-20.6, -14.0, -9.6, -6.4], "rev-vdW-DF2": [-18.1, -12.0, -7.9, -4.9], "optB88-vdW": [-18.0, -11.9, -7.8, -4.8], "HSE06-D3(BJ)": [-22.2, -15.3, -10.7, -7.3], "ωB97M-V": [-22.7, -15.8, -11.0, -7.6], "spread": [4.7, 3.9, 3.2, 2.8]}}, "log10_reverse_rate_constant_per_second": {"r²SCAN+rVV10": [-25.0, -17.8, -12.8, -9.3], "rev-vdW-DF2": [-23.0, -16.1, -11.5, -8.1], "optB88-vdW": [-23.1, -16.3, -11.6, -8.2], "HSE06-D3(BJ)": [-27.2, -19.6, -14.4, -10.6], "ωB97M-V": [-26.9, -19.3, -14.1, -10.4], "spread": [4.2, 3.5, 2.9, 2.5]}, "desorption_of_its_by_product": {"log10_prefactor_per_second_at_250_C": 15.4, "arrhenius_activation_energy_eV_at_250_C": {"r²SCAN+rVV10": 0.38, "rev-vdW-DF2": 0.29, "optB88-vdW": 0.42, "HSE06-D3(BJ)": 0.26, "ωB97M-V": 0.37}, "log10_rate_constant_per_second": {"r²SCAN+rVV10": [10.8, 11.7, 12.3, 12.7], "rev-vdW-DF2": [11.9, 12.6, 13.0, "at once"], "optB88-vdW": [10.3, 11.3, 12.0, 12.4], "HSE06-D3(BJ)": [12.3, 12.9, "at once", "at once"], "ωB97M-V": [11.0, 11.9, 12.4, 12.8], "spread": [2.0, 1.6, null, null]}}, "log10_rate_per_site_per_second_if_it_were_the_only_reaction": {"r²SCAN+rVV10": [-20.6, -14.0, -9.6, -6.4], "rev-vdW-DF2": [-18.1, -12.0, -7.9, -4.9], "optB88-vdW": [-18.0, -11.9, -7.8, -4.8], "HSE06-D3(BJ)": [-22.2, -15.3, -10.7, -7.3], "ωB97M-V": [-22.7, -15.8, -11.0, -7.6], "spread": [4.7, 3.9, 3.2, 2.8]}}, {"equation": "C₂F₃O₂* + H* → CF₃COOH", "note": "Its energy rises all the way to its products, with no transition state.", "vibrations": "estimated", "log10_rate_per_site_per_second_if_it_were_the_only_reaction": {"r²SCAN+rVV10": [-27.5, -18.8, -13.0, -8.8], "rev-vdW-DF2": [-22.5, -14.8, -9.6, -5.9], "optB88-vdW": [-25.3, -17.1, -11.5, -7.5], "HSE06-D3(BJ)": [-25.7, -17.4, -11.8, -7.7], "ωB97M-V": [-28.2, -19.4, -13.5, -9.2], "spread": [5.7, 4.6, 3.9, 3.3]}}]}, "notes_on_the_results": {"doubts": ["The layer is crowded, in that its weakest molecule gains 0.5 eV less than a lone one in r²SCAN+rVV10. Any one molecule's loss can relieve that, so a fast loss may only thin the layer."]}, "run_times": ["r²SCAN+rVV10 relaxation, with the learned potential PET-MAD choosing the steps, 3 runs (113 to 121 atoms): 43 to 72 s each on 16 vCPUs (AMD EPYC).", "r²SCAN+rVV10 single point, with a search for lower electronic states, 9 runs (113 to 121 atoms): 47 to 765 s each on 16 vCPUs (AMD EPYC, Intel Xeon).", "search for the step's paths with the learned potential PET-MAD and D3(BJ), 2 runs (121 atoms): 2,780 to 5,160 s each on 32 vCPUs (AMD EPYC).", "r²SCAN+rVV10 search for saddles and their ends in the DFT code, with the learned potential PET-MAD choosing the steps, 2 runs (121 atoms): 888 to 956 s each on 16 vCPUs (AMD EPYC).", "r²SCAN+rVV10 relaxation of a molecule in the DFT code, with the learned potential PET-MAD choosing the steps, 2 runs (5 to 8 atoms): 21 to 29 s each on 8 vCPUs (AMD EPYC).", "r²SCAN+rVV10 single point of a molecule in the DFT code, with a search for lower electronic states, 2 runs (5 to 8 atoms): 20 to 27 s each on 8 vCPUs (AMD EPYC).", "rev-vdW-DF2 single point of a molecule in the DFT code, with a search for lower electronic states, 2 runs (5 to 8 atoms): 16 to 33 s each on 8 vCPUs (AMD EPYC).", "optB88-vdW single point of a molecule in the DFT code, with a search for lower electronic states, 2 runs (5 to 8 atoms): 15 to 35 s each on 8 vCPUs (AMD EPYC).", "HSE06-D3(BJ) single point of a molecule in the DFT code, with a search for lower electronic states, 2 runs (5 to 8 atoms): 18 to 39 s each on 8 vCPUs (AMD EPYC).", "ωB97M-V single point of a molecule in the DFT code, with a search for lower electronic states, 2 runs (5 to 8 atoms): 40 to 70 s each on 8 vCPUs (AMD EPYC).", "rev-vdW-DF2 single point, with a search for lower electronic states, 2 runs (113 to 121 atoms): 39 to 56 s each on 16 vCPUs (AMD EPYC).", "optB88-vdW single point, with a search for lower electronic states, 2 runs (113 to 121 atoms): 32 to 33 s each on 16 vCPUs (AMD EPYC).", "HSE06-D3(BJ) single point, with a search for lower electronic states, 2 runs (113 to 121 atoms): 15 to 16 s each on one H100.", "ωB97M-V single point, with a search for lower electronic states, 2 runs (113 to 121 atoms): 32 to 34 s each on one H100.", "rev-vdW-DF2 single points on 3 structures in the DFT code, with a search for lower electronic states (121 atoms): 112 s on 16 vCPUs (AMD EPYC).", "optB88-vdW single points on 3 structures in the DFT code, with a search for lower electronic states (121 atoms): 102 s on 16 vCPUs (AMD EPYC).", "HSE06-D3(BJ) single points on 3 structures in the DFT code, with a search for lower electronic states (121 atoms): 1,136 s on 16 vCPUs (Intel Xeon).", "ωB97M-V single points on 3 structures in the DFT code, with a search for lower electronic states (121 atoms): 1,753 s on 16 vCPUs (AMD EPYC).", "r²SCAN+rVV10 force constants by finite differences in the DFT code, 6 runs (116 to 121 atoms): 210 to 1,792 s each on 16 vCPUs (AMD EPYC, Intel Xeon).", "r²SCAN+rVV10 force constants by finite differences in the DFT code (5 atoms): 92 s on 8 vCPUs (AMD EPYC)."]}